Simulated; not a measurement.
{"formula": "Ti6SnBi2", "space_group": "P-62m", "property": "optical response and colour of a metal", "method": {"name": "r²SCAN", "program": "dft", "known_error": "In our tests on 21 metals, its reflectance near 633 nm missed the measured one by 4 percentage points in the median, but by 19 to 28 in copper, TiN and AuAl₂, and in an earlier test by 38 in VN."}, "notes": ["The spectrum is that of independent particles, without local fields or spin–orbit coupling. The free electrons' damping isn't calculated, but taken as 0.1 eV. The transitions between bands are smeared by 0.1 eV, and their lifetimes, which would smooth peaks and dips, are left out.", "A reflectance is a flat surface's at normal incidence, and the colour is that of its mirror reflection in daylight. They and ε are means over polarisations. The film is free-standing and has that mean ε, and the sunlight is AM1.5G. The sphere is far smaller than the wavelength, and a value for a range is a mean over photon energy.", "The lowest plasmon is taken as the first energy at which ε₁ rises through zero with an ε₂ under 2, or under 5 if that zero is sharp. The strongest peak of energy loss can lie far higher. Over 8 eV ε₁ often grazes zero, so the plasmon can be many eV wide, and another zero could have counted. Its energy hasn't been tested against measurement."], "structure": {"cell": {"a": 7.278, "c": 3.89}, "sites": [["Ti", "3f", 0.397, 0, 0], ["Ti", "3g", 0.7521, 0, 0.5], ["Sn", "1a", 0, 0, 0], ["Bi", "2d", "1/3", "2/3", 0.5]], "relaxed_in": "r²SCAN", "starting_structure": "a calculated one from the Alexandria database"}, "values": {"unscreened_plasma_energy_of_free_electrons_eV": 1.36, "least_unscreened_plasma_energy_over_polarisations_eV": 1.27, "polarisation_of_plasmon_and_onset": "along c", "lowest_plasmon_eV": 16.54, "interband_onset_eV": null, "reflectance_percent": {"450 nm": 43, "550 nm": 46, "633 nm": 46, "650 nm": 48}, "permittivity_at_633_nm": {"ε1": 0.55, "ε2": 13}, "interband_ε2": {"0.5 eV": 54, "0.75 eV": 50, "1 eV": 41, "1.25 eV": 39, "1.5 eV": 32, "2 eV": 13, "3 eV": 12, "5 eV": 11}, "colour_CIELAB": {"L*": 73, "a*": 0, "b*": 1, "C*": 1}, "sunlight_absorbed_by_an_opaque_piece_percent": 45, "daylight_through_a_10_nm_film_percent": 31, "width_of_hyperbolic_range_eV": 0.0, "absorption_of_a_small_sphere_in_water_um2_per_um3": {"400 to 700 nm": 17, "700 to 1350 nm": 4.7}, "mean_interband_ε2_from_800_to_2500_nm": 43}, "ground_state": {"method": "r²SCAN", "program": "dft", "energy_above_hull_meV_per_atom": 99, "magnetic_order": "none"}, "notes_on_the_results": {"notes": ["The free electrons' plasma energy is 1.36 eV (1.3 across c and 1.5 along c). The plasmon is given for light polarised along c, where the crystal conducts best. That polarisation's ε₁ first rises through zero at 0.11 eV, but with an ε₂ of 134 that is too damped to count as a plasmon. The lowest zero that is sharp, or has little loss, is the plasmon at 16.54 eV.", "Up to 8 eV, the mean ε₂ of the transitions between bands has a local peak of 12 at 4.3 eV. For light polarised along c, the ε₂ of the transitions between bands is already over 1 at 0.3 eV, the lowest energy that is looked at, so no onset is given. A clear window, in which it stays under 1 just above the plasmon, is looked for only where the plasmon lies under 5 eV.", "At 633 nm, by axis, ε is −0.96 + 12i across c and 3.6 + 15i along c.", "Between 0.5 and 5 eV, a small sphere of it in water absorbs with its most prominent peak at 3.48 eV, where its cross-section for each volume is 32 μm² per μm³ and ε is 0.75 + 8.8i for the polarisation that absorbs most. By 5 eV that cross-section has risen further, to 40. The sphere's plasmon needs ε₁ near −3.5 and a small ε₂.", "From 4.84 eV to 5.73 eV, ε₁ is negative for one polarisation and positive for another, and that is the widest of several such stretches. But to count as hyperbolic it has to be larger in size than ε₂ in both, and no such range is 0.05 eV wide. Within that stretch it comes nearest at 5.04 eV, where ε is 1.8 + 12i across c and −1.8 + 11i along c."]}, "run_times": {"this_property": ["r²SCAN single point with independent-particle optics (9 atoms, 396 k-points, 141 bands, k·p interpolation between the k-points): 90 s on 4 vCPUs (Intel Xeon)."]}}